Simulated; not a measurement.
{"formula": "Ca3N2", "space_group": "R-3c", "property": "point defect", "of": {"defect": "S on N's site"}, "method": {"name": "HSE06 supercell at one k-point, with the atoms held where r²SCAN left them after a search in PBEsol, and corrected for its size", "program": "VASP 6.6.1, with our DFT code for the band gap and the permittivities, and pydefect 0.10.1 for the correction"}, "notes": ["Charges from +1 to −1 were calculated, in a supercell of 60 atoms whose images lie 10.9 Å apart. There, at one mean-value k-point, away from Γ, VASP relaxed ten defect structures with PBEsol, and then, with r²SCAN, the best at each charge that the defect held. A relaxation stops, often at its first step in the second functional, once it is predicted to gain under 4 meV more in the first or 8 meV in the second, and that gain is counted. One that runs out of steps may have up to 50 meV left. The size correction (after Kumagai and Oba) uses a static permittivity of 13 to 20 by axis.", "Only the nearest neighbours are listed, so longer bonds may be left out.", "A shallow level's depth isn't the hybrid's own, since the model takes its mass and permittivity from the study in r²SCAN.", "The remaining notes are on the crystal's structure and ground state.", "A real form can lie above another if it is made at high pressure or temperature. DFT can also misrank two forms, as r²SCAN puts rutile above anatase, and hcp Co above bcc.", "The gap in r²SCAN is typically 20 to 30% too narrow, by our tests."], "caution": "Some of these results are doubtful; see the notes after them.", "values": {"host_band_gap_eV": 1.72, "stable_charges": [1, 0], "further_charges_may_be_stable": true, "transition_levels": [{"charges": "+1/0", "above_valence_band_eV": 1.7, "below_conduction_band_eV": 0.02, "kind": "shallow donor"}]}, "structure": {"cell": {"a": 6.162, "c": 16.507}, "sites": [["Ca", "18e", 0.2991, 0, 0.25], ["N", "12c", 0, 0, 0.1461]], "relaxed_in": "r²SCAN", "starting_structure": "a calculated one from the Materials Project"}, "ground_state": {"method": "r²SCAN", "program": "our DFT code", "energy_above_hull_meV_per_atom": 17, "magnetic_order": "none"}, "notes_on_the_results": {"notes": ["VASP then ran HSE06 on two of the defect's structures and on the perfect cell, with the atoms held. Those are the states that were stable in r²SCAN or might become so, and the hybrid hasn't tested any other charge. The valence-band top is the perfect cell's highest level, moved by r²SCAN's step from its k-point to the true top, and the gap of 1.7 eV is HSE06's by our DFT code.", "As the Fermi level rises through the gap, the defect's charge goes from +1 to 0. (+1/0) is shallow: no deeper state of its electron was found, and a hydrogen-like model with a calculated band mass of 0.3 free-electron masses binds it by roughly 0.018 eV. No negative state was found to be stable in the gap.", "Counting from the valence-band top, the study from r²SCAN's energies, in the same gap, has (+1/0) shallow, about 0.018 eV from the conduction-band bottom by a hydrogen-like model.", "At a charge of +1, it has 6 Ca at 2.64 to 2.82 Å, where N had 6 Ca at 2.40 to 2.52 Å.", "In HSE06 some of the charge is in a band at a charge of 0, so that state is left out.", "At a charge of −1 the extra electrons spread widely from each of the search's usual starting structures that settled in PBEsol, whose conduction band lies too low. So four distorted starting structures were relaxed again at a k-point where that band lies 0.52 eV higher. None gave a settled structure with those electrons localised in the gap. A DX centre isn't ruled out.", "These further numbers aren't settled. A state at a charge of 0 isn't counted, since some of the charge is in a band. If it is counted, then by HSE06's own states, at +1 and 0, (+1/0) lies 0.43 eV inside the conduction band. The energy of so spread an electron depends on the cell. At its one k-point, the perfect crystal's lowest empty level lies 0.74 eV above the conduction-band bottom, and the electron gains up to 0.12 eV by exchange with itself.", "The remaining notes are on the crystal's structure and ground state.", "The crystal lies 17 meV per atom above another structure of this formula, one from the Materials Project in space group Ia-3."], "on_the_method": {"known_error": "Twenty donors' levels were 0.13 eV from measured ones on average, but the eight deeper than 0.1 eV were 0.3 off and the worst 1.2."}}, "run_times": {"this_property": ["Our DFT code, r²SCAN single point (10 atoms, 4×4×4 k-mesh): 5 s on 4 vCPUs (Intel Xeon 6975P-C).", "Our DFT code, HSE06 single point with band energies (10 atoms, 108 k-points, bands at 1 k-point): 48 s on 16 vCPUs (Intel Xeon).", "Our DFT code, r²SCAN single point with band energies (10 atoms, 100 k-points, bands at 4 k-points): 6 s on 4 vCPUs (Intel Xeon).", "Our DFT code, r²SCAN DFPT Γ-point phonons, permittivity and Born charges with their ground state (10 atoms, 5×5×5 k-mesh, further k-points of its own for the field's response): 27 s on 16 vCPUs (AMD EPYC).", "pydefect, finite-size charge corrections, 10 runs: 2 to 4 s each on 4 vCPUs, summing to 24 s.", "Its runs, timed or not, include those on the perfect crystal, and the semilocal search for the defect's structures."]}}